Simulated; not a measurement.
{"formula": "TmMoO4", "space_group": "C2/c", "property": "Bader charges", "method": {"name": "r²SCAN+U (U = 2.7 eV on Mo), with Bader's analysis of the density", "program": "our DFT code", "known_error": "In our tests on ten compounds of lanthanides with 4f in the core, our DFT code's charge on the lanthanide was 0.03 to 0.08 e higher than VASP's, and no other element's differed by more."}, "notes": ["Sites are numbered by element in the order of the structure's list, and are given only where an element's atoms differ by 0.05 e or more.", "A Bader charge is not an oxidation state: in a salt it's usually smaller, and in an alloy it also counts how the atoms share the space.", "Our own script averages the atoms' charges, and gives any maximum of the density on a bond between two like atoms of a non-metal or metalloid to those atoms.", "The remaining notes are on the crystal's structure and ground state.", "Tm is calculated as trivalent, with its 4f electrons held in the core, so their moment and levels are left out. Its PAW file is pslibrary's, regenerated with an added f projector that was set by agreement with VASP.", "Tm's empty 4f level may really lie below the conduction band, and narrow the gap.", "The gap in r²SCAN+U may be too narrow, but a U on Mo or W can also open a gap in a crystal that is really a metal.", "r²SCAN+U can choose the wrong magnetic order, or give one to a crystal that really has none.", "A U can give moments to a compound with one d electron that really has none, as it does the metal SrVO₃, and VO₂, whose ions really pair."], "caution": "The crystal's structure or ground state is in some doubt; see the notes after the results.", "structure": {"cell": {"a": 6.888, "b": 10.837, "c": 5.03, "beta": 131.35}, "sites": [["Tm", "4e", 0, 0.1314, 0.25], ["Mo", "4e", 0, 0.6018, 0.25], ["O", "8f", 0.1503, 0.2921, 0.6424], ["O", "8f", 0.2458, 0.4666, 0.2121]], "relaxed_in": "r²SCAN+U (U = 2.7 eV on Mo)", "starting_structure": "a calculated one from the Alexandria database"}, "values": {"mean_charges_e": {"Tm": 2.27, "Mo": 2.61, "O": -1.22}, "charges_of_unlike_sites_e": {"O1": -1.19, "O2": -1.25}, "mean_basin_volumes_Å3": {"Tm": 11.6, "Mo": 10.0, "O": 12.2}}, "ground_state": {"method": "r²SCAN+U", "program": "our DFT code", "energy_above_hull_meV_per_atom": 0, "magnetic_order_without_4f_moments": "antiferromagnetic"}, "notes_on_the_results": {"notes": ["The remaining notes are on the crystal's structure and ground state.", "A U works against bonds between atoms of Mo or W, and favours moments in their place. In this crystal, atoms of Mo or W have moments, and their polyhedra share edges or faces. Not all such neighbours really bond. But if these do, their moments, their couplings and the gap may be false, and a form with shorter bonds may be more stable. An oxide may also seem much more stable than it is: of 36 with such moments, the U lowered the energy above the hull in 28, and by over 100 meV per atom in 11."]}, "run_times": {"this_property": ["Our DFT code, r²SCAN+U single point with Bader charges (24 atoms, 144 k-points, spin-polarised): 36 s on 16 vCPUs (Intel Xeon)."]}}